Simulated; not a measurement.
{"formula": "Ba4Cr2US9", "space_group": "P321", "property": "surface energy and band edges", "of": {"face": "(1 0 -1 1)", "terminations": ["BaS, with BaS at 0.31 Å and Cr at 0.45 Å beneath it as cut", "BaS, with Cr at 0.14 Å beneath it as cut"]}, "method": {"name": "r²SCAN+rVV10 on a slab", "program": "dft", "known_error": "Magnets with a gap are untested, and on ten faces of other crystals ionisation energies were on average 0.8 eV too low in r²SCAN and 0.4 eV off in HSE06, and up to 1.7 and 1.1 too low."}, "notes": ["The slab was started in the crystal's magnetic order, and no other was tried at the face.", "Its f electrons can settle in other orbitals than the crystal's, which isn't checked directly. In our tests that moved a metal's surface energy by about 0.1 J/m², and made an oxide's far too high.", "The moments are sizes, for each element's outermost atoms, however deep those lie. Each is within a sphere whose radius is about 0.4 of its atom's shortest bond, so a change in that bond at the face changes the value by that alone.", "The cut breaks 16.6 Ba–S (3.10 to 3.48 Å), 5.3 Cr–S (2.36 to 2.43 Å) and 1.8 Cr–Cr (2.94 to 2.99 Å) bonds per nm², besides 0.6 Ba–S (3.77 Å) contacts, for the two new faces together.", "The slab's two sides differ, so its energy and stress are their means, and any pair of numbers is in the order of the terminations.", "The slab's atoms weren't shaken in DFT, so any distortion that orders the orbitals at the face may have been missed. In our tests with a U on six faces whose ions have a choice of orbitals, shaking lowered two surface energies, by 12 and 23%.", "The slab is bare and stoichiometric. A learned potential (PET-OMat) chose its cut and starting positions, from which r²SCAN+rVV10 relaxed it, with its middle held. A reconstruction may have been missed.", "The remaining notes are on the crystal's structure and ground state.", "A partly filled 5f shell has several states in r²SCAN, and a calculation can end in one that is up to 0.1 eV per atom above the lowest, with another gap and another ranking of the magnetic orders.", "The ground state's moments on uranium are the spins alone, without the orbital moments that spin–orbit coupling brings. The real moments on uranium, and their order, may be quite different, or they may vanish.", "r²SCAN puts the filled 5f levels of uranium too high and the empty ones too low, so the real gap may be much wider than r²SCAN's.", "r²SCAN+rVV10 can choose the wrong magnetic order, or give one to a crystal that really has none."], "caution": "Some of these results are doubtful; see the notes after them.", "structure": {"cell": {"a": 11.933, "c": 9.596}, "sites": [["Ba", "3e", 0.3737, 0, 0], ["Ba", "3f", 0.3196, 0, 0.5], ["Ba", "6g", 0.0431, 0.7042, 0.2508], ["Cr", "2c", 0, 0, 0.3468], ["Cr", "2d", "1/3", "2/3", 0.1034], ["Cr", "2d", "1/3", "2/3", 0.4146], ["U", "1a", 0, 0, 0], ["U", "2d", "1/3", "2/3", 0.7542], ["S", "3f", 0.8441, 0, 0.5], ["S", "6g", 0.0166, 0.1738, 0.8062], ["S", "6g", 0.1638, 0.5177, 0.2599], ["S", "6g", 0.1773, 0.6804, 0.5637], ["S", "6g", 0.1791, 0.6877, 0.9514]], "relaxed_in": "r²SCAN+rVV10", "starting_structure": "a calculated one from the Materials Project", "slab": {"atoms": 192, "thickness_A": 28.1, "surface_cell": {"a": 11.93, "b": 15.31, "gamma": 112.9}}}, "values": {"mean_surface_energy_J_per_m2": 0.93, "ionisation_energy_eV": [4.28, 4.47], "electron_affinity_eV": [3.56, 3.74], "mean_tensile_surface_stress_averaged_over_directions_N_per_m": 0.2, "outer_atoms_move_out_from_slab_middle_A": [{"Ba": -0.59, "S": 0.13}, {"Ba": -0.28, "S": -0.09}], "moment_within_spheres_of_topmost_atoms_μB": [{"Cr": 2.49, "U": 1.77}, {"Cr": 2.41, "U": 1.76}], "their_moment_within_spheres_in_the_crystal_μB": [{"Cr": 2.66, "U": 1.81}, {"Cr": 2.66, "U": 1.81}]}, "ground_state": {"method": "r²SCAN+rVV10", "program": "dft", "energy_above_hull_meV_per_atom": 0, "magnetic_order": "antiferromagnetic"}, "notes_on_the_results": {"notes": ["A calculation of the band edges in HSE06 failed.", "The values leave out spin–orbit coupling, which takes the crystal's gap from 0.72 to 0.63 eV, and can move both band edges.", "Another cut of this face, which the learned potential puts about as low or lower, wasn't calculated to the end or failed a check.", "The remaining notes are on the crystal's structure and ground state.", "In its magnetic order, a distortion shifts atoms by up to 0.03 Å, which is averaged out in the structure that is given.", "The ground state's band edges weren't searched for again with spin–orbit coupling, so its gap with that may be too wide."]}, "run_times": {"this_property": ["The learned potential PET-OMat, first guess at the structure, which DFT may not use (96 atoms): 11 s on 4 vCPUs (AMD EPYC).", "The learned potential PET-OMat, screening and relaxations of candidate slabs, 4 runs: from 98 s (at most 96 atoms, 1 face) to 4.3 min (at most 200 atoms, 3 faces) on 16 vCPUs (AMD EPYC), summing to 12 min.", "r²SCAN+rVV10 single point, 13 runs (spin-polarised): from 12 min (96 atoms, 16 k-points, cell with vacuum) to 1.7 h (192 atoms, 20 k-points, cell with vacuum) on 32 vCPUs, summing to 9.1 h.", "r²SCAN+rVV10 single point, 7 runs (96 atoms, spin-polarised): from 2.8 min (4 k-points, cell with vacuum) to 33 min (18 k-points) on 16 vCPUs, summing to 62 min.", "r²SCAN+rVV10 relaxation in a fixed cell, 5 runs (spin-polarised, cell with vacuum): from 5.5 min (96 atoms, 9 k-points, 2 steps) to 31 min (288 atoms, 4 k-points, 5 steps) on 32 vCPUs (Intel Xeon), summing to 88 min.", "r²SCAN+rVV10 relaxation in a fixed cell, 3 runs (96 atoms, 4 k-points, spin-polarised, cell with vacuum): from 4.3 min to 7.1 min (both of those: 6 steps) on 16 vCPUs, summing to 16 min.", "r²SCAN+rVV10 single point with band energies, 3 runs (spin-polarised, cell with vacuum): from 23 min (192 atoms, 4 k-points, bands at 14 k-points) to 43 min (288 atoms, 4 k-points, bands at 8 k-points) on 32 vCPUs (Intel Xeon), summing to 94 min.", "r²SCAN+rVV10 single point with band energies, 2 runs (96 atoms, bands at 1 k-point, spin-polarised): 45 s (3 k-points) and 2.0 min (12 k-points) on 16 vCPUs (AMD EPYC).", "r²SCAN+rVV10 single point, out of memory (288 atoms, 9 k-points, spin-polarised, cell with vacuum): 22 s on 16 vCPUs (Intel Xeon).", "HSE06 single point with band energies, 2 runs (96 atoms, 3 k-points, bands at 1 k-point, spin-polarised): 1.7 to 5.0 h each on 32 vCPUs (Intel Xeon).", "PBEsol+U single point, with its SCF unconverged, 2 runs (96 atoms, 3 k-points, spin-polarised): 23 to 30 min each on 16 vCPUs (AMD EPYC).", "PBEsol+U single point (96 atoms, 3 k-points, spin-polarised): 16 min on 32 vCPUs (Intel Xeon).", "PBEsol+U single point (96 atoms, 3 k-points, spin-polarised): 3.0 min on 16 vCPUs (AMD EPYC).", "PBEsol+U search for the lowest filling of the orbitals (96 atoms, 3 k-points, spin-polarised, light settings): 51 min on 16 vCPUs (AMD EPYC).", "HSE06 single point, out of memory (96 atoms, 4 k-points, spin-polarised, cell with vacuum): 42 s on 32 vCPUs (Intel Xeon).", "HSE06 single point, out of memory (96 atoms, 4 k-points, spin-polarised, cell with vacuum): 14 s on 16 vCPUs (AMD EPYC).", "HSE06 single point, with its SCF unconverged (96 atoms, 4 k-points, spin-polarised, cell with vacuum): 99 min on 32 vCPUs (Intel Xeon).", "Together these used 717 vCPU-hours.", "These runs were for 6 cuts of its faces together."]}}